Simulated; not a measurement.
{"formula": "CaNb2Ru3", "space_group": "P4/mmm", "property": "phonon-limited electrical resistivity", "method": {"name": "Harmonic phonons and their coupling to the electrons by linear response in r²SCAN, without spin–orbit coupling, and then the Boltzmann equation, whose result our own script scales to the converged plasma energy", "program": "dft", "known_error": "In our tests it gave 0.35 to 1.6 times the measured resistivities of 37 compounds, and typically 0.85 times."}, "notes": ["The mesh of phonons stands for a supercell 13 Å wide. The electrons' smearing of 0.4 eV, with which the phonons were calculated, can hide a weak charge-density wave. For the sums over the Fermi surface, the phonons and their coupling were interpolated onto a much denser mesh.", "The resistivity that is given without an axis is the inverse of the conductivity's mean over directions, the mean free path is a mean too, and the plasma energy a root mean square.", "In our tests on 20 superconductors, λ in r²SCAN was typically 1.5 times the value inferred from experiment."], "caution": "Some of these results are doubtful; see the notes after them.", "structure": {"cell": {"a": 3.185, "c": 10.195}, "sites": [["Ca", "1a", 0, 0, 0], ["Nb", "2g", 0, 0, 0.3385], ["Ru", "1d", 0.5, 0.5, 0.5], ["Ru", "2h", 0.5, 0.5, 0.2073]], "relaxed_in": "r²SCAN", "starting_structure": "a calculated one from the Alexandria database"}, "values": {"resistivity_300K_microohm_cm": 33, "resistivity_by_axis_300K_microohm_cm": {"a": 38, "c": 27}, "resistivity_rise_300K_percent_per_K": 0.37, "resistivity_77K_microohm_cm": 4.7, "resistivity_of_8nm_wire_along_best_of_three_axes_300K_microohm_cm": 60, "current_weighted_mean_free_path_300K_nm": 16, "drude_lifetime_300K_fs": 26, "electronic_thermal_conductivity_by_wiedemann_franz_300K_W_per_m_K": 22, "plasma_energy_eV": 2.4, "plasma_energy_by_axis_eV": {"a": 2.3, "c": 2.4}, "root_mean_square_fermi_speed_1e6_m_per_s": 0.34, "states_of_both_spins_at_fermi_level_per_eV_per_atom": 0.32, "electron_phonon_coupling_lambda": 0.22, "transport_electron_phonon_coupling": 0.2, "phonon_energy_below_which_half_of_the_transport_coupling_lies_meV": 19, "phonon_energy_below_which_half_of_the_resistivity_at_77K_lies_meV": 17}, "ground_state": {"method": "r²SCAN", "program": "dft", "energy_above_hull_meV_per_atom": 9, "magnetic_order": "none"}, "notes_on_the_results": {"notes": ["In μΩ cm, the resistivity is 1207 times the transport coupling, λ_tr, over the square of the plasma energy in eV, times 0.95 for how fully 300 K excites the phonons, and times 0.83 for the rest: the current favours the states that scatter least, and the bands change within kT of the Fermi level. The rise with temperature and the value at 77 K are by Ziman's formula, which at 77 K lay 10 to 80% above the full Boltzmann equation in our tests.", "The wire is a square one along c, the best of three directions at right angles, whose walls scatter every electron diffusely. Wires in other directions may differ: in our two tests on cubic metals, they gave up to 7% more in NiAl, and about twice as much in ReO₃.", "The mean free path isn't scaled to the converged plasma energy, and its convergence with the mesh for the Fermi surface wasn't checked. With an eighth of the points on the mesh for the Fermi surface, the resistivity comes out 2% lower, and changes by up to 2% along single directions, and the wire's differs by 1%. The full mesh's density of states is within 3% of the converged one. The phonons' own mesh wasn't refined. At q = (0, 0, 0.5), q = (0.5, 0, 0.5) and q = (0.5, 0.5, 0.5) in the reciprocal axes of the cell that is given, where a distortion would double the primitive cell, the phonons are merely interpolated, so an instability there could be missed."]}, "run_times": {"this_property": ["r²SCAN single point, 2 runs (6 atoms): 5 s (100 k-points) and 13 s (864 k-points) on 4 vCPUs (Intel Xeon).", "r²SCAN relaxation (6 atoms, 384 k-points, 2 steps): 12 s on 4 vCPUs (Intel Xeon).", "r²SCAN DFPT electron–phonon coupling with its ground state, Boltzmann resistivity and Eliashberg equations (6 atoms, 432 k-points, 16-point q-mesh, 8,192-point fine k- and q-mesh): 17 min on 60 vCPUs (Intel Xeon).", "Together these used 17 vCPU-hours."]}}